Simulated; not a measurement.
{"formula": "ZnAlPS", "space_group": "R3m", "property": "band gap's change with temperature", "method": {"name": "the non-adiabatic theory of Allen, Heine and Cardona, with r²SCAN's electrons and harmonic phonons from displaced atoms in a supercell, and a learned potential's thermal expansion", "program": "VASP 6.6.1, with our DFT code for the Born charges, the electronic permittivity and the expansion's effect on the gap; UPET 0.3.1 for the learned potentials; phonopy 4.13.0 to test the phonons; and our own scripts for the force constants, the longest polar waves, Fröhlich's estimate and the expansion", "known_error": "In our tests on tetrahedral group IV, III–V and II–VI semiconductors, 12 slopes near 300 K were typically 12% off measurement, mostly too gentle, and 15 zero-point shifts 40% off (most against the values in Miglio et al., arXiv:2011.12765), mostly too large in size, but other crystals may err far more: in LiH the method missed nearly all of the gap's measured fall from 0 to 300 K."}, "notes": ["Each shift, and each change of the cell, is from the static crystal, whose atoms are at rest. A band edge's shift is positive upward in energy. The edges' wave vectors are the ground state's, and a real or warm crystal may order its valleys otherwise. Excitons, spin–orbit coupling and the phonons' anharmonicity are left out.", "The thermal expansion is by the quasi-harmonic approximation to first order, in the learned potential PET-OMAD, on a structure that the potential relaxed and DFT didn't. Its strains are put on the cell that is given, and DFT gives their effect on the gap.", "Such potentials' expansions are typically 10 to 20% off measurement, and sometimes far more, and they often err on which axis expands more.", "The phonons were calculated in one supercell, of 108 atoms and with one wave vector for its electrons, and interpolated to a mesh of 28×28×28, with a correction for longer polar waves.", "The interpolation has the atoms' dipoles but not their quadrupoles, which overstates the piezoelectric coupling to sound, and can steepen the gap's fall by a few hundredths of a meV/K.", "Fröhlich's binding, αħω, is what the field of the polar phonons alone would give a carrier at its band edge, and is only for comparison. Its mass is the square of the mean of √m over directions and over the edge's bands, a polar phonon's energy from the edge.", "A band edge's k is in the reciprocal vectors of the cell that is given.", "The gap at 300 K is the ground state's gap plus the shift, so it has that gap's error.", "The remaining notes are on the crystal's structure and ground state.", "The gap in r²SCAN is typically 20 to 30% too narrow, by our tests."], "caution": "Some of these results are doubtful; see the notes after them.", "structure": {"cell": {"a": 3.847, "c": 18.768}, "sites": [["Zn", "3a", 0, 0, 0], ["Al", "3a", 0, 0, 0.4977], ["P", "3a", 0, 0, 0.1243], ["S", "3a", 0, 0, 0.6207]], "relaxed_in": "r²SCAN", "starting_structure": "a calculated one, made by putting other elements into a structure from the Materials Project or the Crystallography Open Database and relaxing it with the learned potential PET-OMat"}, "values": {"slope_at_300_K_meV_per_K": -0.45, "zero_point_shift_meV": -113, "shift_at_300_K_meV": -200, "change_from_0_to_300_K_meV": -87, "band_gap_at_300_K_in_r²SCAN_eV": 2.36, "by_vibrations_at_a_fixed_lattice": {"slope_at_300_K_meV_per_K": -0.48, "zero_point_shift_meV": -124, "shift_at_300_K_meV": -216}, "by_thermal_expansion": {"slope_at_300_K_meV_per_K": 0.03, "zero_point_shift_meV": 11, "shift_at_300_K_meV": 16}, "valence_edge_at_a_fixed_lattice": {"at": "Γ", "slope_at_300_K_meV_per_K": 0.25, "zero_point_shift_meV": 71, "shift_at_300_K_meV": 118}, "conduction_edge_at_a_fixed_lattice": {"at": "the zone-boundary point k = (0, 0.5, 1)", "slope_at_300_K_meV_per_K": -0.23, "zero_point_shift_meV": -53, "shift_at_300_K_meV": -98}, "frohlich_coupling": {"hole": 0.69, "electron": 0.54}, "frohlich_binding_meV": {"hole": 32, "electron": 25}, "frohlich_mass_m_e": {"hole": 0.65, "electron": 0.39}, "mean_electronic_permittivity": 6.3, "mean_static_permittivity": 9.2, "mean_polar_phonon_meV": 47, "mean_phonon_meV": 32, "rms_displacement_along_one_axis_pm": {"Al": {"0 K": 5.1, "300 K": 8.7}, "P": {"0 K": 4.8, "300 K": 8.4}, "S": {"0 K": 4.9, "300 K": 8.8}, "Zn": {"0 K": 4.8, "300 K": 10.4}}, "volume_change_in_a_learned_potential_percent": {"0 K": 0.55, "300 K": 0.78}, "axes_change_at_300_K_in_a_learned_potential_percent": {"a": 0.27, "c": 0.24}}, "ground_state": {"method": "r²SCAN", "program": "our DFT code", "energy_above_hull_meV_per_atom": 0, "band_gap_eV": 2.56, "magnetic_order": "none"}, "notes_on_the_results": {"notes": ["A second learned potential, PET-MAD, gives its own expansion, likewise of a structure that it relaxed, which moves the gap by +11 meV at 0 K and +17 meV at 300 K, with a slope of +0.037 meV/K.", "Halving that mesh moves the shifts at 0 and 300 K by 7 and 1 meV, and the slope by 0.03 meV/K.", "Another valley lies close to the conduction edge, and may shift differently.", "In VASP's runs for the vibrations, the gap between the wave vectors of the ground state's edges is 2.57 eV before any shift."]}, "run_times": {"this_property": ["Our DFT code, r²SCAN single point, 8 runs (4 atoms): from 5 s (196 k-points) to 7 s (500 k-points) on 4 vCPUs (AMD EPYC), summing to 51 s.", "Our DFT code, r²SCAN DFPT permittivity and Born charges with their ground state (4 atoms, 196 k-points, further k-points of its own for the field's response): 19 s on 4 vCPUs (AMD EPYC).", "The learned potential PET-OMAD, relaxation, and quasi-harmonic phonons in supercells (4-atom unit cell): 43 s on 4 vCPUs (AMD EPYC).", "Our DFT code, r²SCAN single point with band energies, 9 runs (4 atoms, 108 k-points): from 4 s (bands at 3 k-points) to 6 s (bands at 35 k-points) on 4 vCPUs (AMD EPYC), summing to 47 s.", "The learned potential PET-MAD, relaxation, and quasi-harmonic phonons in supercells (4-atom unit cell): 88 s on 4 vCPUs (AMD EPYC)."]}}